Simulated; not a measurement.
{"material": "amorphous Si₀.₉Al₀.₁O₁.₁₉N₀.₅₁ on GaN", "family": "amorphous insulators on GaN and silicon carbide", "design": {"channel": "GaN", "host": "Si", "guest": "Al", "share": 0.1, "nitrogen": 0.3}, "what": "one periodic stack of amorphous Si₀.₉Al₀.₁O₁.₁₉N₀.₅₁ and GaN(0001), with two interfaces", "formula": "Al5Ga120H18N147O62Si43", "method": "Quenched from the melt with the learned potential PET-MAD, and partly relaxed in r²SCAN with the channel's inner planes held. The barriers use this stack's line-up, HSE06 edges for the channel, and dielectric-dependent PBE0 edges for the vibrating glass. The channel is two mirrored halves, whose backs are capped with hydrogen and face each other across a gap.", "check_against_measurements": {"summary": "Barriers for holes were compared with 18 photoemission values from three groups, mostly of simple oxides on GaN. A change of insulator within one group's values was 0.63 eV off, against 1.03 eV for predicting no change, but among the metal oxides alone it was hardly better than predicting no change. Barriers for electrons failed the same check (1.6 eV off, no better than no change), and oxynitrides, the interface's own dipole and the other properties are unchecked.", "properties": {"barrier for holes": {"bar": "missed, with an error in a change of 0.63 eV, where 0.5 was allowed and predicting no change gives 1.03", "least_change_taken_as_resolved": "0.65 eV"}}, "failed": {"barrier for electrons": "an error in a change of 1.63 eV, against a bar of 0.50 and 1.60 for predicting no change"}}, "known_limit": "Against 12 measured cases on GaN and SiC, ten of this method's conduction edges were within about 0.8 eV, as often high as low. MgO's was about 3 eV too low, and that of an oxide of Al and Ti 1.5 eV too high. So a change in the barrier for electrons between insulators was no better than predicting none.", "caveats": ["By our own rule, a cell is partly crystallised if its cations' strongest Bragg peak is over half a perfect crystal's. Glassy ones have 0.15 to 0.4 of it, and some lie between.", "The hybrid's gaps of these glasses can miss those of real films by about 2 eV either way. Silica's is 9.9 eV against a measured 8.9 (Afanas'ev and Stesmans, 2000), and MgO's barriers on GaN are 2.3 eV for holes and 0.1 for electrons, against a measured 1.2 and 2.8 (Supardan and colleagues, 2019)."], "against_photoemission": "This very pair wasn't compared. In the check's SiO₂ on GaN, the barrier for holes is within 0.1 eV of the median of 2 series of measurements (whose values span 1.2 eV). Nitrogen moves the valence edge, and this design may miss by another amount.", "quench_ps": 13.8, "partly_crystallised": false, "strongest_bragg_peak_of_the_cations": 0.235, "barriers_ev": {"electrons": 3.534, "holes": 0.416}, "r2scan_gap_at_one_k_point_ev": 0.653, "largest_force_left_ev_angstrom": 0.092, "structure_from_learned_potential": {"lattice_angstrom": [[9.567, 5.524, 0.0], [-9.567, 5.524, 0.0], [0.0, 0.0, 46.645]], "sites_fractional": [["Ga", 0.0072, 0.503, 0.601], ["Ga", 0.166, 0.8336, 0.6063], ["Ga", 0.002, 0.9982, 0.6029], ["Ga", 0.1665, 0.3254, 0.6014], ["Ga", 0.3461, 0.6709, 0.6073], ["Ga", 0.337, 0.162, 0.6015], ["Ga", 0.5049, 0.4977, 0.5992], ["Ga", 0.6732, 0.8389, 0.5959], ["Ga", 0.5099, 0.0046, 0.5983], ["Ga", 0.6672, 0.3337, 0.5937], ["Ga", 0.8347, 0.6694, 0.5989], ["Ga", 0.8424, 0.1718, 0.6019], ["N", 0.1781, 0.6719, 0.591], ["N", 0.3347, 0.9944, 0.5884], ["N", 0.1717, 0.1606, 0.5874], ["N", 0.3357, 0.4998, 0.5906], ["N", 0.4997, 0.8317, 0.587], ["N", 0.4982, 0.328, 0.5856], ["N", 0.6685, 0.6683, 0.5861], ["N", 0.8416, 0.0056, 0.5862], ["N", 0.6778, 0.1727, 0.5855], ["N", 0.8363, 0.5022, 0.5878], ["N", 0.0031, 0.8326, 0.5878], ["N", 0.0053, 0.3369, 0.5875], ["Ga", 0.1703, 0.6695, 0.5476], ["Ga", 0.3319, 0.9985, 0.5463], ["Ga", 0.167, 0.1652, 0.5459], ["Ga", 0.3325, 0.5006, 0.5469], ["Ga", 0.4979, 0.8317, 0.5453], ["Ga", 0.4977, 0.3317, 0.5441], ["Ga", 0.6671, 0.6668, 0.5445], ["Ga", 0.8361, 0.002, 0.5451], ["Ga", 0.6686, 0.1661, 0.544], ["Ga", 0.8355, 0.5017, 0.5448], ["Ga", 0.002, 0.8349, 0.5461], ["Ga", 0.0004, 0.3334, 0.5458], ["N", 0.0, 0.5, 0.5321], ["N", 0.1667, 0.8333, 0.5321], ["N", 0.0, 0.0, 0.5321], ["N", 0.1667, 0.3333, 0.5321], ["N", 0.3333, 0.6667, 0.5321], ["N", 0.3333, 0.1667, 0.5321], ["N", 0.5, 0.5, 0.5321], ["N", 0.6667, 0.8333, 0.5321], ["N", 0.5, 0.0, 0.5321], ["N", 0.6667, 0.3333, 0.5321], ["N", 0.8333, 0.6667, 0.5321], ["N", 0.8333, 0.1667, 0.5321], ["Ga", 0.0, 0.5, 0.4902], ["Ga", 0.1667, 0.8333, 0.4902], ["Ga", 0.0, 0.0, 0.4902], ["Ga", 0.1667, 0.3333, 0.4902], ["Ga", 0.3333, 0.6667, 0.4902], ["Ga", 0.3333, 0.1667, 0.4902], ["Ga", 0.5, 0.5, 0.4902], ["Ga", 0.6667, 0.8333, 0.4902], ["Ga", 0.5, 0.0, 0.4902], ["Ga", 0.6667, 0.3333, 0.4902], ["Ga", 0.8333, 0.6667, 0.4902], ["Ga", 0.8333, 0.1667, 0.4902], ["N", 0.1667, 0.6667, 0.4764], ["N", 0.3333, 1.0, 0.4764], ["N", 0.1667, 0.1667, 0.4764], ["N", 0.3333, 0.5, 0.4764], ["N", 0.5, 0.8333, 0.4764], ["N", 0.5, 0.3333, 0.4764], ["N", 0.6667, 0.6667, 0.4764], ["N", 0.8333, 1.0, 0.4764], ["N", 0.6667, 0.1667, 0.4764], ["N", 0.8333, 0.5, 0.4764], ["N", 0.0, 0.8333, 0.4764], ["N", 1.0, 0.3333, 0.4764], ["Ga", 0.1667, 0.6667, 0.4345], ["Ga", 0.3333, 1.0, 0.4345], ["Ga", 0.1667, 0.1667, 0.4345], ["Ga", 0.3333, 0.5, 0.4345], ["Ga", 0.5, 0.8333, 0.4345], ["Ga", 0.5, 0.3333, 0.4345], ["Ga", 0.6667, 0.6667, 0.4345], ["Ga", 0.8333, 1.0, 0.4345], ["Ga", 0.6667, 0.1667, 0.4345], ["Ga", 0.8333, 0.5, 0.4345], ["Ga", 0.0, 0.8333, 0.4345], ["Ga", 1.0, 0.3333, 0.4345], ["N", 0.0, 0.5, 0.4208], ["N", 0.1667, 0.8333, 0.4208], ["N", 0.0, 0.0, 0.4208], ["N", 0.1667, 0.3333, 0.4208], ["N", 0.3333, 0.6667, 0.4208], ["N", 0.3333, 0.1667, 0.4208], ["N", 0.5, 0.5, 0.4208], ["N", 0.6667, 0.8333, 0.4208], ["N", 0.5, 0.0, 0.4208], ["N", 0.6667, 0.3333, 0.4208], ["N", 0.8333, 0.6667, 0.4208], ["N", 0.8333, 0.1667, 0.4208], ["Ga", 0.0, 0.5, 0.3788], ["Ga", 0.1667, 0.8333, 0.3788], ["Ga", 0.0, 0.0, 0.3788], ["Ga", 0.1667, 0.3333, 0.3788], ["Ga", 0.3333, 0.6667, 0.3788], ["Ga", 0.3333, 0.1667, 0.3788], ["Ga", 0.5, 0.5, 0.3788], ["Ga", 0.6667, 0.8333, 0.3788], ["Ga", 0.5, 0.0, 0.3788], ["Ga", 0.6667, 0.3333, 0.3788], ["Ga", 0.8333, 0.6667, 0.3788], ["Ga", 0.8333, 0.1667, 0.3788], ["N", 0.1667, 0.6667, 0.3651], ["N", 0.3333, 1.0, 0.3651], ["N", 0.1667, 0.1667, 0.3651], ["N", 0.3333, 0.5, 0.3651], ["N", 0.5, 0.8333, 0.3651], ["N", 0.5, 0.3333, 0.3651], ["N", 0.6667, 0.6667, 0.3651], ["N", 0.8333, 1.0, 0.3651], ["N", 0.6667, 0.1667, 0.3651], ["N", 0.8333, 0.5, 0.3651], ["N", 0.0, 0.8333, 0.3651], ["N", 1.0, 0.3333, 0.3651], ["H", 0.3333, 1.0, 0.3432], ["H", 0.1667, 0.1667, 0.3432], ["H", 0.3333, 0.5, 0.3432], ["H", 0.5, 0.8333, 0.3432], ["H", 0.6667, 0.6667, 0.3432], ["H", 0.6667, 0.1667, 0.3432], ["H", 0.8333, 0.5, 0.3432], ["H", 0.0, 0.8333, 0.3432], ["H", 1.0, 0.3333, 0.3432], ["Ga", 0.0006, 0.5075, 0.0032], ["Ga", 0.168, 0.8369, 0.0004], ["Ga", 0.9873, 0.9935, 0.9979], ["Ga", 0.1691, 0.3365, 1.0], ["Ga", 0.3309, 0.6699, 0.9984], ["Ga", 0.3332, 0.1685, 0.0022], ["Ga", 0.4977, 0.506, 0.9986], ["Ga", 0.6854, 0.8473, 0.9974], ["Ga", 0.4997, 0.0047, 0.0005], ["Ga", 0.6707, 0.3348, 0.0017], ["Ga", 0.8217, 0.6632, 0.9956], ["Ga", 0.8329, 0.1702, 0.0017], ["N", 0.1685, 0.6716, 0.0151], ["N", 0.3333, 0.0013, 0.0147], ["N", 0.1604, 0.1629, 0.0133], ["N", 0.3326, 0.5047, 0.0144], ["N", 0.5058, 0.8369, 0.0104], ["N", 0.5029, 0.3391, 0.0131], ["N", 0.6667, 0.6735, 0.0125], ["N", 0.836, 0.0105, 0.0163], ["N", 0.6672, 0.1675, 0.0153], ["N", 0.8332, 0.5068, 0.0147], ["N", 0.9944, 0.8298, 0.0108], ["N", 0.0004, 0.3379, 0.0125], ["Ga", 0.1681, 0.6678, 0.0563], ["Ga", 0.3333, 0.9998, 0.0562], ["Ga", 0.1647, 0.1654, 0.0552], ["Ga", 0.3338, 0.501, 0.0555], ["Ga", 0.5015, 0.8333, 0.0542], ["Ga", 0.5007, 0.335, 0.0555], ["Ga", 0.6674, 0.6679, 0.0546], ["Ga", 0.8335, 0.0006, 0.0567], ["Ga", 0.6669, 0.1665, 0.0565], ["Ga", 0.8331, 0.502, 0.056], ["Ga", 0.9984, 0.8324, 0.0543], ["Ga", 0.0004, 0.3334, 0.0557], ["N", 0.0, 0.5, 0.0694], ["N", 0.1667, 0.8333, 0.0694], ["N", 0.0, 0.0, 0.0694], ["N", 0.1667, 0.3333, 0.0694], ["N", 0.3333, 0.6667, 0.0694], ["N", 0.3333, 0.1667, 0.0694], ["N", 0.5, 0.5, 0.0694], ["N", 0.6667, 0.8333, 0.0694], ["N", 0.5, 0.0, 0.0694], ["N", 0.6667, 0.3333, 0.0694], ["N", 0.8333, 0.6667, 0.0694], ["N", 0.8333, 0.1667, 0.0694], ["Ga", 0.0, 0.5, 0.1114], ["Ga", 0.1667, 0.8333, 0.1114], ["Ga", 0.0, 0.0, 0.1114], ["Ga", 0.1667, 0.3333, 0.1114], ["Ga", 0.3333, 0.6667, 0.1114], ["Ga", 0.3333, 0.1667, 0.1114], ["Ga", 0.5, 0.5, 0.1114], ["Ga", 0.6667, 0.8333, 0.1114], ["Ga", 0.5, 0.0, 0.1114], ["Ga", 0.6667, 0.3333, 0.1114], ["Ga", 0.8333, 0.6667, 0.1114], ["Ga", 0.8333, 0.1667, 0.1114], ["N", 0.1667, 0.6667, 0.1251], ["N", 0.3333, 1.0, 0.1251], ["N", 0.1667, 0.1667, 0.1251], ["N", 0.3333, 0.5, 0.1251], ["N", 0.5, 0.8333, 0.1251], ["N", 0.5, 0.3333, 0.1251], ["N", 0.6667, 0.6667, 0.1251], ["N", 0.8333, 1.0, 0.1251], ["N", 0.6667, 0.1667, 0.1251], ["N", 0.8333, 0.5, 0.1251], ["N", 0.0, 0.8333, 0.1251], ["N", 1.0, 0.3333, 0.1251], ["Ga", 0.1667, 0.6667, 0.167], ["Ga", 0.3333, 1.0, 0.167], ["Ga", 0.1667, 0.1667, 0.167], ["Ga", 0.3333, 0.5, 0.167], ["Ga", 0.5, 0.8333, 0.167], ["Ga", 0.5, 0.3333, 0.167], ["Ga", 0.6667, 0.6667, 0.167], ["Ga", 0.8333, 1.0, 0.167], ["Ga", 0.6667, 0.1667, 0.167], ["Ga", 0.8333, 0.5, 0.167], ["Ga", 0.0, 0.8333, 0.167], ["Ga", 1.0, 0.3333, 0.167], ["N", 0.0, 0.5, 0.1808], ["N", 0.1667, 0.8333, 0.1808], ["N", 0.0, 0.0, 0.1808], ["N", 0.1667, 0.3333, 0.1808], ["N", 0.3333, 0.6667, 0.1808], ["N", 0.3333, 0.1667, 0.1808], ["N", 0.5, 0.5, 0.1808], ["N", 0.6667, 0.8333, 0.1808], ["N", 0.5, 0.0, 0.1808], ["N", 0.6667, 0.3333, 0.1808], ["N", 0.8333, 0.6667, 0.1808], ["N", 0.8333, 0.1667, 0.1808], ["Ga", 0.0, 0.5, 0.2227], ["Ga", 0.1667, 0.8333, 0.2227], ["Ga", 0.0, 0.0, 0.2227], ["Ga", 0.1667, 0.3333, 0.2227], ["Ga", 0.3333, 0.6667, 0.2227], ["Ga", 0.3333, 0.1667, 0.2227], ["Ga", 0.5, 0.5, 0.2227], ["Ga", 0.6667, 0.8333, 0.2227], ["Ga", 0.5, 0.0, 0.2227], ["Ga", 0.6667, 0.3333, 0.2227], ["Ga", 0.8333, 0.6667, 0.2227], ["Ga", 0.8333, 0.1667, 0.2227], ["N", 0.1667, 0.6667, 0.2364], ["N", 0.3333, 1.0, 0.2364], ["N", 0.1667, 0.1667, 0.2364], ["N", 0.3333, 0.5, 0.2364], ["N", 0.5, 0.8333, 0.2364], ["N", 0.5, 0.3333, 0.2364], ["N", 0.6667, 0.6667, 0.2364], ["N", 0.8333, 1.0, 0.2364], ["N", 0.6667, 0.1667, 0.2364], ["N", 0.8333, 0.5, 0.2364], ["N", 0.0, 0.8333, 0.2364], ["N", 1.0, 0.3333, 0.2364], ["H", 0.3333, 1.0, 0.2583], ["H", 0.1667, 0.1667, 0.2583], ["H", 0.3333, 0.5, 0.2583], ["H", 0.5, 0.8333, 0.2583], ["H", 0.6667, 0.6667, 0.2583], ["H", 0.6667, 0.1667, 0.2583], ["H", 0.8333, 0.5, 0.2583], ["H", 0.0, 0.8333, 0.2583], ["H", 1.0, 0.3333, 0.2583], ["Si", 0.6141, 0.5551, 0.9361], ["Si", 0.1304, 0.3229, 0.7006], ["N", 0.3821, 0.4727, 0.7529], ["O", 0.9669, 0.7778, 0.6898], ["O", 0.1803, 0.4134, 0.7863], ["O", 0.7784, 0.7731, 0.7238], ["Al", 0.5042, 0.0298, 0.8238], ["Si", 0.2896, 0.0268, 0.7422], ["O", 0.0108, 0.4214, 0.8233], ["O", 0.6726, 0.0654, 0.8169], ["O", 0.5119, 0.7984, 0.8923], ["O", 0.3877, 0.6471, 0.7084], ["N", 0.8433, 0.1448, 0.6428], ["O", 0.8304, 0.6924, 0.6405], ["Si", 0.0496, 0.4177, 0.8564], ["O", 0.1926, 0.824, 0.9615], ["Si", 0.9888, 0.1351, 0.6542], ["Si", 0.1539, 0.675, 0.9476], ["N", 0.7642, 0.5912, 0.9558], ["O", 0.599, 0.8918, 0.944], ["O", 0.2833, 0.1737, 0.7475], ["Si", 0.938, 0.05, 0.7874], ["Si", 0.3598, 0.3303, 0.7328], ["O", 0.4578, 0.0914, 0.7366], ["N", 0.5233, 0.0617, 0.9608], ["O", 0.9877, 0.7756, 0.7521], ["N", 0.3383, 0.3266, 0.8122], ["O", 0.7909, 0.0511, 0.8672], ["O", 0.9947, 0.5492, 0.9621], ["O", 0.6597, 0.2978, 0.8732], ["O", 0.9249, 0.4445, 0.6928], ["N", 0.4816, 0.5304, 0.9588], ["O", 0.2531, 0.9111, 0.7675], ["N", 0.3983, 0.6852, 0.6503], ["Si", 0.4248, 0.1101, 0.9438], ["O", 0.0787, 0.0384, 0.7854], ["Si", 0.0476, 0.5125, 0.6705], ["O", 0.1985, 0.9462, 0.7146], ["O", 0.5657, 0.7583, 0.7496], ["N", 0.8484, 0.5327, 0.8066], ["Si", 0.2951, 0.6181, 0.6801], ["O", 0.5087, 0.3501, 0.7224], ["Si", 0.9087, 0.0487, 0.9409], ["O", 0.9924, 0.5121, 0.6394], ["Si", 0.9931, 0.5196, 0.8], ["N", 0.1597, 0.3563, 0.864], ["O", 0.9688, 0.4354, 0.7696], ["Si", 0.6789, 0.5765, 0.6574], ["Si", 0.7098, 0.7605, 0.7563], ["O", 0.6511, 0.8291, 0.8344], ["O", 0.1002, 0.6753, 0.9151], ["N", 0.6116, 0.6717, 0.912], ["O", 0.0116, 0.1719, 0.6883], ["N", 0.1277, 0.8441, 0.6456], ["Si", 0.5704, 0.2546, 0.7362], ["O", 0.9064, 0.063, 0.8208], ["O", 0.465, 0.1596, 0.8136], ["Si", 0.4076, 0.6408, 0.7437], ["Si", 0.6431, 0.8362, 0.9156], ["Si", 0.752, 0.003, 0.8344], ["O", 0.1303, 0.6743, 0.797], ["O", 0.6789, 0.6077, 0.832], ["Si", 0.6838, 0.018, 0.6519], ["N", 0.2031, 0.3432, 0.9602], ["N", 0.4004, 0.2858, 0.8618], ["Si", 0.3655, 0.2033, 0.8292], ["Si", 0.2792, 0.7907, 0.7827], ["N", 0.3066, 0.5028, 0.9099], ["Si", 0.8281, 0.4816, 0.9495], ["Si", 0.4383, 0.0645, 0.6541], ["Si", 0.9768, 0.8346, 0.6556], ["O", 0.2186, 0.0468, 0.8359], ["N", 0.2611, 0.2428, 0.9114], ["Al", 0.325, 0.3899, 0.8488], ["O", 0.8161, 0.1245, 0.959], ["Si", 0.3204, 0.5076, 0.9474], ["O", 0.5701, 0.4815, 0.6338], ["Si", 0.5727, 0.1377, 0.8867], ["Si", 0.4217, 0.2785, 0.8972], ["Si", 0.6575, 0.0625, 0.9431], ["Si", 0.8979, 0.7317, 0.7234], ["Si", 0.0386, 0.6586, 0.8828], ["O", 0.2769, 0.3251, 0.7036], ["N", 0.8228, 0.8839, 0.7775], ["O", 0.3766, 0.9584, 0.6789], ["N", 0.1598, 0.4523, 0.6764], ["Si", 0.5687, 0.6646, 0.8307], ["N", 0.5644, 0.0549, 0.6374], ["O", 0.7382, 0.3338, 0.9653], ["N", 0.331, 0.1626, 0.9614], ["N", 0.5824, 0.4276, 0.909], ["Si", 0.7836, 0.4388, 0.7021], ["O", 0.09, 0.3611, 0.7311], ["Al", 0.1947, 0.8544, 0.6838], ["O", 0.1168, 0.8237, 0.8716], ["O", 0.1769, 0.6771, 0.6822], ["Si", 0.8532, 0.1736, 0.8913], ["N", 0.4452, 0.1396, 0.9088], ["O", 0.825, 0.5589, 0.7258], ["O", 0.3822, 0.1567, 0.6402], ["O", 0.4979, 0.0296, 0.8617], ["O", 0.9461, 0.1802, 0.7696], ["O", 0.4553, 0.5793, 0.8587], ["O", 0.9075, 0.3196, 0.8739], ["O", 0.7159, 0.4778, 0.6755], ["Si", 0.8375, 0.6297, 0.8344], ["O", 0.6258, 0.9193, 0.6808], ["Si", 0.7305, 0.445, 0.8905], ["Si", 0.2189, 0.2089, 0.9467], ["O", 0.6877, 0.2799, 0.712], ["Si", 0.341, 0.4437, 0.7894], ["N", 0.9679, 0.9758, 0.6445], ["N", 0.6937, 0.1277, 0.9092], ["O", 0.8357, 0.9088, 0.9677], ["O", 0.6272, 0.6716, 0.6736], ["O", 0.679, 0.6098, 0.7688], ["N", 0.8612, 0.5876, 0.8699], ["Si", 0.0464, 0.3447, 0.7648], ["Al", 0.7292, 0.4916, 0.777], ["Al", 0.9775, 0.8553, 0.7839], ["O", 0.1216, 0.2544, 0.6371], ["O", 0.6618, 0.8653, 0.635], ["O", 0.0611, 0.0709, 0.9529], ["N", 0.2746, 0.6289, 0.9584], ["O", 0.3908, 0.8684, 0.8073], ["O", 0.838, 0.4544, 0.9158], ["N", 0.9925, 0.2012, 0.9128], ["N", 0.9672, 0.7967, 0.8233], ["Si", 0.1035, 0.8958, 0.8433], ["O", 0.8115, 0.9452, 0.9146], ["O", 0.6435, 0.3236, 0.7657], ["Si", 0.1649, 0.3207, 0.9001], ["Si", 0.5664, 0.7696, 0.6631], ["Si", 0.4573, 0.6281, 0.8935], ["O", 0.1082, 0.5802, 0.8662], ["O", 0.3124, 0.6979, 0.7589], ["O", 0.4523, 0.5982, 0.805]]}, "structure_after_r2scan": {"lattice_angstrom": [[9.567, 5.524, 0.0], [-9.567, 5.524, 0.0], [0.0, 0.0, 46.645]], "sites_fractional": [["Ga", 0.006, 0.5013, 0.6013], ["Ga", 0.1634, 0.8312, 0.6067], ["Ga", 0.0001, 0.9958, 0.6035], ["Ga", 0.1639, 0.3226, 0.6019], ["Ga", 0.3444, 0.6688, 0.6078], ["Ga", 0.3358, 0.1605, 0.6019], ["Ga", 0.5028, 0.4955, 0.5994], ["Ga", 0.6717, 0.8371, 0.5964], ["Ga", 0.5076, 0.0028, 0.5988], ["Ga", 0.666, 0.3326, 0.5949], ["Ga", 0.8329, 0.6675, 0.5993], ["Ga", 0.8399, 0.1691, 0.6027], ["N", 0.1767, 0.6701, 0.5909], ["N", 0.3333, 0.993, 0.5885], ["N", 0.1703, 0.1586, 0.5877], ["N", 0.3334, 0.4973, 0.5906], ["N", 0.4988, 0.8304, 0.5872], ["N", 0.497, 0.3262, 0.5857], ["N", 0.6671, 0.6668, 0.5863], ["N", 0.84, 0.0039, 0.5865], ["N", 0.6762, 0.1713, 0.586], ["N", 0.8352, 0.501, 0.5879], ["N", 0.001, 0.8309, 0.5879], ["N", 0.0029, 0.3343, 0.5877], ["Ga", 0.1702, 0.6694, 0.5478], ["Ga", 0.3317, 0.9983, 0.5466], ["Ga", 0.1669, 0.1649, 0.5462], ["Ga", 0.3321, 0.5004, 0.5471], ["Ga", 0.4977, 0.8316, 0.5456], ["Ga", 0.4977, 0.3315, 0.5444], ["Ga", 0.667, 0.6668, 0.5447], ["Ga", 0.836, 0.0019, 0.5454], ["Ga", 0.6686, 0.1662, 0.5446], ["Ga", 0.8352, 0.5014, 0.5451], ["Ga", 0.0017, 0.8347, 0.5463], ["Ga", 0.0, 0.333, 0.5461], ["N", 0.0, 0.5, 0.5321], ["N", 0.1667, 0.8333, 0.5321], ["N", 0.0, 0.0, 0.5321], ["N", 0.1667, 0.3333, 0.5321], ["N", 0.3333, 0.6667, 0.5321], ["N", 0.3333, 0.1667, 0.5321], ["N", 0.5, 0.5, 0.5321], ["N", 0.6667, 0.8333, 0.5321], ["N", 0.5, 0.0, 0.5321], ["N", 0.6667, 0.3333, 0.5321], ["N", 0.8333, 0.6667, 0.5321], ["N", 0.8333, 0.1667, 0.5321], ["Ga", 0.0, 0.5, 0.4902], ["Ga", 0.1667, 0.8333, 0.4902], ["Ga", 0.0, 0.0, 0.4902], ["Ga", 0.1667, 0.3333, 0.4902], ["Ga", 0.3333, 0.6667, 0.4902], ["Ga", 0.3333, 0.1667, 0.4902], ["Ga", 0.5, 0.5, 0.4902], ["Ga", 0.6667, 0.8333, 0.4902], ["Ga", 0.5, 0.0, 0.4902], ["Ga", 0.6667, 0.3333, 0.4902], ["Ga", 0.8333, 0.6667, 0.4902], ["Ga", 0.8333, 0.1667, 0.4902], ["N", 0.1667, 0.6667, 0.4764], ["N", 0.3333, 1.0, 0.4764], ["N", 0.1667, 0.1667, 0.4764], ["N", 0.3333, 0.5, 0.4764], ["N", 0.5, 0.8333, 0.4764], ["N", 0.5, 0.3333, 0.4764], ["N", 0.6667, 0.6667, 0.4764], ["N", 0.8333, 1.0, 0.4764], ["N", 0.6667, 0.1667, 0.4764], ["N", 0.8333, 0.5, 0.4764], ["N", 0.0, 0.8333, 0.4764], ["N", 1.0, 0.3333, 0.4764], ["Ga", 0.1667, 0.6667, 0.4345], ["Ga", 0.3333, 1.0, 0.4345], ["Ga", 0.1667, 0.1667, 0.4345], ["Ga", 0.3333, 0.5, 0.4345], ["Ga", 0.5, 0.8333, 0.4345], ["Ga", 0.5, 0.3333, 0.4345], ["Ga", 0.6667, 0.6667, 0.4345], ["Ga", 0.8333, 1.0, 0.4345], ["Ga", 0.6667, 0.1667, 0.4345], ["Ga", 0.8333, 0.5, 0.4345], ["Ga", 0.0, 0.8333, 0.4345], ["Ga", 1.0, 0.3333, 0.4345], ["N", 0.0, 0.5, 0.4208], ["N", 0.1667, 0.8333, 0.4208], ["N", 0.0, 0.0, 0.4208], ["N", 0.1667, 0.3333, 0.4208], ["N", 0.3333, 0.6667, 0.4208], ["N", 0.3333, 0.1667, 0.4208], ["N", 0.5, 0.5, 0.4208], ["N", 0.6667, 0.8333, 0.4208], ["N", 0.5, 0.0, 0.4208], ["N", 0.6667, 0.3333, 0.4208], ["N", 0.8333, 0.6667, 0.4208], ["N", 0.8333, 0.1667, 0.4208], ["Ga", 0.0, 0.5, 0.3788], ["Ga", 0.1667, 0.8333, 0.3788], ["Ga", 0.0, 0.0, 0.3788], ["Ga", 0.1667, 0.3333, 0.3788], ["Ga", 0.3333, 0.6667, 0.3788], ["Ga", 0.3333, 0.1667, 0.3788], ["Ga", 0.5, 0.5, 0.3788], ["Ga", 0.6667, 0.8333, 0.3788], ["Ga", 0.5, 0.0, 0.3788], ["Ga", 0.6667, 0.3333, 0.3788], ["Ga", 0.8333, 0.6667, 0.3788], ["Ga", 0.8333, 0.1667, 0.3788], ["N", 0.1667, 0.6667, 0.3651], ["N", 0.3333, 1.0, 0.3651], ["N", 0.1667, 0.1667, 0.3651], ["N", 0.3333, 0.5, 0.3651], ["N", 0.5, 0.8333, 0.3651], ["N", 0.5, 0.3333, 0.3651], ["N", 0.6667, 0.6667, 0.3651], ["N", 0.8333, 1.0, 0.3651], ["N", 0.6667, 0.1667, 0.3651], ["N", 0.8333, 0.5, 0.3651], ["N", 0.0, 0.8333, 0.3651], ["N", 1.0, 0.3333, 0.3651], ["H", 0.3333, 1.0, 0.3432], ["H", 0.1667, 0.1667, 0.3432], ["H", 0.3333, 0.5, 0.3432], ["H", 0.5, 0.8333, 0.3432], ["H", 0.6667, 0.6667, 0.3432], ["H", 0.6667, 0.1667, 0.3432], ["H", 0.8333, 0.5, 0.3432], ["H", 0.0, 0.8333, 0.3432], ["H", 1.0, 0.3333, 0.3432], ["Ga", 0.9968, 0.505, 0.0031], ["Ga", 0.1646, 0.834, 0.0004], ["Ga", 0.9843, 0.9915, 0.9977], ["Ga", 0.1659, 0.3335, 0.0003], ["Ga", 0.3267, 0.6662, 0.9985], ["Ga", 0.3297, 0.1657, 0.0023], ["Ga", 0.4942, 0.5036, 0.9988], ["Ga", 0.6814, 0.8436, 0.9976], ["Ga", 0.4963, 0.0023, 0.0006], ["Ga", 0.6678, 0.3324, 0.0021], ["Ga", 0.8175, 0.6601, 0.9955], ["Ga", 0.8285, 0.1673, 0.0014], ["N", 0.1651, 0.6691, 0.0151], ["N", 0.3301, 0.9985, 0.0149], ["N", 0.1579, 0.1608, 0.0137], ["N", 0.3295, 0.5025, 0.0146], ["N", 0.5024, 0.8344, 0.0106], ["N", 0.5, 0.3365, 0.0132], ["N", 0.6636, 0.6705, 0.0128], ["N", 0.8337, 0.0089, 0.0161], ["N", 0.6639, 0.1648, 0.0154], ["N", 0.8305, 0.505, 0.0149], ["N", 0.9916, 0.828, 0.0108], ["N", 0.9969, 0.3354, 0.0126], ["Ga", 0.1676, 0.6675, 0.0562], ["Ga", 0.333, 0.9995, 0.0561], ["Ga", 0.1644, 0.1652, 0.0553], ["Ga", 0.3334, 0.5008, 0.0555], ["Ga", 0.5011, 0.833, 0.0541], ["Ga", 0.5003, 0.3347, 0.0553], ["Ga", 0.6669, 0.6675, 0.0546], ["Ga", 0.8335, 0.0007, 0.0565], ["Ga", 0.6666, 0.1662, 0.0564], ["Ga", 0.8329, 0.5019, 0.056], ["Ga", 0.9978, 0.8321, 0.0541], ["Ga", 0.9998, 0.3331, 0.0554], ["N", 0.0, 0.5, 0.0694], ["N", 0.1667, 0.8333, 0.0694], ["N", 0.0, 0.0, 0.0694], ["N", 0.1667, 0.3333, 0.0694], ["N", 0.3333, 0.6667, 0.0694], ["N", 0.3333, 0.1667, 0.0694], ["N", 0.5, 0.5, 0.0694], ["N", 0.6667, 0.8333, 0.0694], ["N", 0.5, 0.0, 0.0694], ["N", 0.6667, 0.3333, 0.0694], ["N", 0.8333, 0.6667, 0.0694], ["N", 0.8333, 0.1667, 0.0694], ["Ga", 0.0, 0.5, 0.1114], ["Ga", 0.1667, 0.8333, 0.1114], ["Ga", 0.0, 0.0, 0.1114], ["Ga", 0.1667, 0.3333, 0.1114], ["Ga", 0.3333, 0.6667, 0.1114], ["Ga", 0.3333, 0.1667, 0.1114], ["Ga", 0.5, 0.5, 0.1114], ["Ga", 0.6667, 0.8333, 0.1114], ["Ga", 0.5, 0.0, 0.1114], ["Ga", 0.6667, 0.3333, 0.1114], ["Ga", 0.8333, 0.6667, 0.1114], ["Ga", 0.8333, 0.1667, 0.1114], ["N", 0.1667, 0.6667, 0.1251], ["N", 0.3333, 1.0, 0.1251], ["N", 0.1667, 0.1667, 0.1251], ["N", 0.3333, 0.5, 0.1251], ["N", 0.5, 0.8333, 0.1251], ["N", 0.5, 0.3333, 0.1251], ["N", 0.6667, 0.6667, 0.1251], ["N", 0.8333, 1.0, 0.1251], ["N", 0.6667, 0.1667, 0.1251], ["N", 0.8333, 0.5, 0.1251], ["N", 0.0, 0.8333, 0.1251], ["N", 1.0, 0.3333, 0.1251], ["Ga", 0.1667, 0.6667, 0.167], ["Ga", 0.3333, 1.0, 0.167], ["Ga", 0.1667, 0.1667, 0.167], ["Ga", 0.3333, 0.5, 0.167], ["Ga", 0.5, 0.8333, 0.167], ["Ga", 0.5, 0.3333, 0.167], ["Ga", 0.6667, 0.6667, 0.167], ["Ga", 0.8333, 1.0, 0.167], ["Ga", 0.6667, 0.1667, 0.167], ["Ga", 0.8333, 0.5, 0.167], ["Ga", 0.0, 0.8333, 0.167], ["Ga", 1.0, 0.3333, 0.167], ["N", 0.0, 0.5, 0.1808], ["N", 0.1667, 0.8333, 0.1808], ["N", 0.0, 0.0, 0.1808], ["N", 0.1667, 0.3333, 0.1808], ["N", 0.3333, 0.6667, 0.1808], ["N", 0.3333, 0.1667, 0.1808], ["N", 0.5, 0.5, 0.1808], ["N", 0.6667, 0.8333, 0.1808], ["N", 0.5, 0.0, 0.1808], ["N", 0.6667, 0.3333, 0.1808], ["N", 0.8333, 0.6667, 0.1808], ["N", 0.8333, 0.1667, 0.1808], ["Ga", 0.0, 0.5, 0.2227], ["Ga", 0.1667, 0.8333, 0.2227], ["Ga", 0.0, 0.0, 0.2227], ["Ga", 0.1667, 0.3333, 0.2227], ["Ga", 0.3333, 0.6667, 0.2227], ["Ga", 0.3333, 0.1667, 0.2227], ["Ga", 0.5, 0.5, 0.2227], ["Ga", 0.6667, 0.8333, 0.2227], ["Ga", 0.5, 0.0, 0.2227], ["Ga", 0.6667, 0.3333, 0.2227], ["Ga", 0.8333, 0.6667, 0.2227], ["Ga", 0.8333, 0.1667, 0.2227], ["N", 0.1667, 0.6667, 0.2364], ["N", 0.3333, 1.0, 0.2364], ["N", 0.1667, 0.1667, 0.2364], ["N", 0.3333, 0.5, 0.2364], ["N", 0.5, 0.8333, 0.2364], ["N", 0.5, 0.3333, 0.2364], ["N", 0.6667, 0.6667, 0.2364], ["N", 0.8333, 1.0, 0.2364], ["N", 0.6667, 0.1667, 0.2364], ["N", 0.8333, 0.5, 0.2364], ["N", 0.0, 0.8333, 0.2364], ["N", 1.0, 0.3333, 0.2364], ["H", 0.3333, 1.0, 0.2583], ["H", 0.1667, 0.1667, 0.2583], ["H", 0.3333, 0.5, 0.2583], ["H", 0.5, 0.8333, 0.2583], ["H", 0.6667, 0.6667, 0.2583], ["H", 0.6667, 0.1667, 0.2583], ["H", 0.8333, 0.5, 0.2583], ["H", 0.0, 0.8333, 0.2583], ["H", 1.0, 0.3333, 0.2583], ["Si", 0.606, 0.5475, 0.936], ["Si", 0.124, 0.3146, 0.701], ["N", 0.3735, 0.4621, 0.753], ["O", 0.9641, 0.7716, 0.6899], ["O", 0.1698, 0.4011, 0.7861], ["O", 0.7707, 0.7601, 0.7238], ["Al", 0.491, 0.0154, 0.8242], ["Si", 0.2826, 0.017, 0.743], ["O", 0.0023, 0.4104, 0.8234], ["O", 0.6599, 0.0532, 0.8169], ["O", 0.5005, 0.7897, 0.8925], ["O", 0.3829, 0.6405, 0.7083], ["N", 0.8369, 0.1381, 0.6434], ["O", 0.8257, 0.6869, 0.6408], ["Si", 0.0394, 0.4064, 0.8565], ["O", 0.1868, 0.8184, 0.9616], ["Si", 0.9831, 0.1292, 0.6546], ["Si", 0.1473, 0.6692, 0.9475], ["N", 0.7562, 0.5842, 0.9561], ["O", 0.589, 0.883, 0.9442], ["O", 0.2768, 0.1642, 0.7482], ["Si", 0.9287, 0.0373, 0.7871], ["Si", 0.3524, 0.3197, 0.7331], ["O", 0.4501, 0.0802, 0.7369], ["N", 0.5168, 0.0572, 0.9611], ["O", 0.9801, 0.7638, 0.7524], ["N", 0.3302, 0.3172, 0.8124], ["O", 0.7812, 0.0391, 0.8671], ["O", 0.9886, 0.5459, 0.9624], ["O", 0.6498, 0.2881, 0.8735], ["O", 0.915, 0.4289, 0.6917], ["N", 0.4761, 0.5263, 0.9592], ["O", 0.2458, 0.9007, 0.768], ["N", 0.393, 0.6799, 0.6506], ["Si", 0.4148, 0.1007, 0.9437], ["O", 0.0691, 0.0251, 0.7859], ["Si", 0.0421, 0.5037, 0.6708], ["O", 0.1906, 0.9364, 0.7153], ["O", 0.5585, 0.7468, 0.7498], ["N", 0.8369, 0.5185, 0.8076], ["Si", 0.2889, 0.6105, 0.6804], ["O", 0.5004, 0.3386, 0.7224], ["Si", 0.8987, 0.04, 0.9412], ["O", 0.9906, 0.5081, 0.6395], ["Si", 0.9811, 0.5061, 0.8], ["N", 0.1507, 0.3465, 0.8643], ["O", 0.9557, 0.4201, 0.7699], ["Si", 0.6741, 0.5701, 0.6577], ["Si", 0.7017, 0.7468, 0.7564], ["O", 0.6418, 0.8184, 0.8349], ["O", 0.0919, 0.6679, 0.9152], ["N", 0.6013, 0.6631, 0.9121], ["O", 0.0044, 0.1641, 0.6885], ["N", 0.1237, 0.8386, 0.6459], ["Si", 0.5624, 0.2434, 0.7364], ["O", 0.895, 0.0518, 0.8203], ["O", 0.4502, 0.1442, 0.8143], ["Si", 0.4001, 0.6304, 0.744], ["Si", 0.6323, 0.8274, 0.9155], ["Si", 0.7413, 0.9923, 0.8341], ["O", 0.1183, 0.6608, 0.7967], ["O", 0.6679, 0.5958, 0.832], ["Si", 0.6771, 0.0108, 0.6524], ["N", 0.1993, 0.3381, 0.9607], ["N", 0.3914, 0.2778, 0.8621], ["Si", 0.3537, 0.1923, 0.8297], ["Si", 0.2684, 0.7777, 0.7831], ["N", 0.2985, 0.4941, 0.9102], ["Si", 0.8216, 0.476, 0.9494], ["Si", 0.4301, 0.0576, 0.6546], ["Si", 0.9731, 0.8292, 0.656], ["O", 0.2052, 0.0389, 0.8375], ["N", 0.2517, 0.2336, 0.9118], ["Al", 0.3163, 0.3816, 0.8487], ["O", 0.8061, 0.1157, 0.9592], ["Si", 0.3144, 0.5021, 0.9474], ["O", 0.5655, 0.477, 0.6339], ["Si", 0.5627, 0.1278, 0.8867], ["Si", 0.4126, 0.2698, 0.8974], ["Si", 0.648, 0.0537, 0.9429], ["Si", 0.8917, 0.7207, 0.7237], ["Si", 0.0289, 0.6487, 0.8828], ["O", 0.2689, 0.3138, 0.7039], ["N", 0.8135, 0.8704, 0.7776], ["O", 0.369, 0.9524, 0.6795], ["N", 0.1549, 0.4448, 0.6768], ["Si", 0.5589, 0.6544, 0.8306], ["N", 0.5576, 0.0483, 0.6382], ["O", 0.7354, 0.33, 0.966], ["N", 0.3225, 0.1543, 0.9617], ["N", 0.574, 0.4175, 0.9098], ["Si", 0.7764, 0.4274, 0.7017], ["O", 0.0817, 0.3531, 0.731], ["Al", 0.187, 0.846, 0.6846], ["O", 0.1073, 0.8139, 0.8719], ["O", 0.1697, 0.6684, 0.6828], ["Si", 0.8434, 0.1618, 0.8911], ["N", 0.4355, 0.1301, 0.9089], ["O", 0.8223, 0.5494, 0.7249], ["O", 0.3777, 0.1528, 0.6405], ["O", 0.488, 0.0174, 0.862], ["O", 0.9381, 0.1672, 0.769], ["O", 0.4461, 0.5703, 0.8588], ["O", 0.8977, 0.3085, 0.8741], ["O", 0.7092, 0.4687, 0.6752], ["Si", 0.8274, 0.6189, 0.8347], ["O", 0.6203, 0.9122, 0.6813], ["Si", 0.7211, 0.435, 0.8908], ["Si", 0.2113, 0.202, 0.9471], ["O", 0.6793, 0.2695, 0.712], ["Si", 0.3304, 0.4324, 0.7894], ["N", 0.9636, 0.9703, 0.6448], ["N", 0.6846, 0.118, 0.9091], ["O", 0.8267, 0.9007, 0.9679], ["O", 0.6217, 0.6644, 0.674], ["O", 0.6703, 0.5957, 0.7687], ["N", 0.8511, 0.5787, 0.8705], ["Si", 0.0359, 0.3324, 0.7647], ["Al", 0.7126, 0.4751, 0.7792], ["Al", 0.9679, 0.8425, 0.7843], ["O", 0.1148, 0.2486, 0.6372], ["O", 0.6566, 0.8587, 0.6355], ["O", 0.0518, 0.0675, 0.9545], ["N", 0.2666, 0.6218, 0.9589], ["O", 0.3765, 0.8524, 0.8084], ["O", 0.8301, 0.4457, 0.916], ["N", 0.9824, 0.1905, 0.9132], ["N", 0.9557, 0.7861, 0.8239], ["Si", 0.0913, 0.886, 0.8438], ["O", 0.8011, 0.9363, 0.915], ["O", 0.633, 0.3107, 0.7661], ["Si", 0.1554, 0.311, 0.9002], ["Si", 0.5606, 0.7627, 0.6637], ["Si", 0.4473, 0.62, 0.8933], ["O", 0.0973, 0.5682, 0.8667], ["O", 0.3052, 0.6873, 0.7592], ["O", 0.441, 0.5876, 0.8051]]}, "definitions": "The barrier for holes is the channel's valence edge less the insulator's, and that for electrons is the insulator's conduction edge less the channel's. By our own rule, the glass's valence edge passes over one filled level for every 20 anions, which in oxides usually puts it 0.2 to 0.7 eV under the highest, and with nitrogen can put it further. Its conduction edge passes over up to as many empty levels that are spread over fewer than ten atoms.", "run_times": ["r²SCAN and HSE06 on the channel's crystal (4 atoms): 11 s on 16 vCPUs (Intel Xeon).", "melt, quench and vibrations of the glass with PET-MAD, 6 runs (121 atoms): 1,968 to 2,342 s each on 4 vCPUs (AMD EPYC).", "r²SCAN relaxation of the glass in the DFT code, 6 runs (121 atoms): 79 to 375 s each on 16 vCPUs (AMD EPYC, Intel Xeon).", "levels of the glass in the DFT code, once with HSE06 and twice with dielectric-dependent PBE0, 6 runs (121 atoms): 205 to 461 s each on 16 vCPUs (AMD EPYC, Intel Xeon).", "melt and quench of the insulator on the channel with PET-MAD, 10 runs (305 atoms): 994 to 2,190 s each on 16 vCPUs (AMD EPYC, Intel Xeon).", "r²SCAN relaxation of the stack in the DFT code, 10 runs (395 atoms): 376 to 1,124 s each on 16 vCPUs (AMD EPYC, Intel Xeon)."]}